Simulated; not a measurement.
{"formula": "Li2Yb5O4(BO3)3", "space_group": "P2_1/m", "property": "electric field gradients and quadrupole couplings", "method": {"name": "r²SCAN", "program": "dft", "known_error": "In our tests on 74 crystals, none a known magnet or with a U, 83 quadrupole couplings lay typically 10% from the measured ones, but small ones can be far off, and in four salts with nearly degenerate d orbitals Fe's Mössbauer splittings were mostly 1.6 to 3 times too large."}, "notes": ["The gradients are for atoms at rest. Vzz is the tensor's principal value of largest size. A coupling is the size of eQVzz/h, for the isotope's tabulated quadrupole moment Q (Stone, IAEA, INDC(NDS)-0833, 2021). A site's number counts its element's sites in the structure's order.", "Spin–orbit coupling is left out, which can move the gradients at and beside Yb. In our tests it moved some heavy elements' by next to nothing, and Bi's in Bi₂Se₃ by over half.", "The gradients are those of the magnetic state, whose order, uneven filling of the orbitals or slight distortion can give a site a gradient or an asymmetry that the structure's symmetry forbids. Where it makes a site's atoms differ, the largest is given. An NQR line leaves out the hyperfine field of that order, which would split it.", "The remaining notes are on the crystal's structure and ground state.", "r²SCAN binds trivalent Yb too weakly, by about 0.6 eV for each Yb atom beyond its usual error, and divalent YbCl₂ by 0.4, in our tests against measurement. It also puts Yb's filled 4f levels too high, which narrows the gap of a compound of divalent Yb or closes it.", "Beside the open 4f shell of trivalent Ce, Eu or Yb, the gap in r²SCAN usually opens at the 4f levels, and was 4 to 8 times too narrow in our tests on five oxides.", "With spin–orbit coupling a gap in r²SCAN is usually too narrow, so it needn't be nearer the real one than the gap without.", "r²SCAN can choose the wrong magnetic order, or give one to a crystal that really has none."], "caution": "Some of these results are doubtful; see the notes after them.", "values": {"sites": {"Li1": {"Vzz_1e21_V_per_m2": -0.061, "asymmetry": 0.1, "isotope": "7Li", "quadrupole_coupling_size_MHz": 0.059, "highest_NQR_line_MHz": 0.029}, "Li2": {"Vzz_1e21_V_per_m2": 0.25, "asymmetry": 0.66, "isotope": "7Li", "quadrupole_coupling_size_MHz": 0.244, "highest_NQR_line_MHz": 0.131}, "Yb1": {"Vzz_1e21_V_per_m2": null}, "Yb2": {"Vzz_1e21_V_per_m2": null}, "Yb3": {"Vzz_1e21_V_per_m2": null}, "Yb4": {"Vzz_1e21_V_per_m2": null}, "Yb5": {"Vzz_1e21_V_per_m2": null}, "B1": {"Vzz_1e21_V_per_m2": 2.76, "asymmetry": 0.17, "Vzz_axis": "along b", "isotope": "11B", "quadrupole_coupling_size_MHz": 2.71, "highest_NQR_line_MHz": 1.36}, "B2": {"Vzz_1e21_V_per_m2": 2.76, "asymmetry": 0.04, "Vzz_axis": "along b", "isotope": "11B", "quadrupole_coupling_size_MHz": 2.71, "highest_NQR_line_MHz": 1.35}, "B3": {"Vzz_1e21_V_per_m2": 2.63, "asymmetry": 0.33, "Vzz_axis": "along b", "isotope": "11B", "quadrupole_coupling_size_MHz": 2.58, "highest_NQR_line_MHz": 1.31}, "O1": {"Vzz_1e21_V_per_m2": -4.8, "asymmetry": 0.75, "isotope": "17O", "quadrupole_coupling_size_MHz": 2.97, "highest_NQR_line_MHz": 0.819}, "O2": {"Vzz_1e21_V_per_m2": 0.61, "asymmetry": 0.71, "isotope": "17O", "quadrupole_coupling_size_MHz": 0.377, "highest_NQR_line_MHz": 0.105}, "O3": {"Vzz_1e21_V_per_m2": -7.16, "asymmetry": 0.48, "isotope": "17O", "quadrupole_coupling_size_MHz": 4.43, "highest_NQR_line_MHz": 1.28}, "O4": {"Vzz_1e21_V_per_m2": -5.8, "asymmetry": 0.39, "isotope": "17O", "quadrupole_coupling_size_MHz": 3.59, "highest_NQR_line_MHz": 1.05}, "O5": {"Vzz_1e21_V_per_m2": -0.83, "asymmetry": 0.44, "isotope": "17O", "quadrupole_coupling_size_MHz": 0.516, "highest_NQR_line_MHz": 0.15}, "O6": {"Vzz_1e21_V_per_m2": 0.98, "asymmetry": 0.22, "isotope": "17O", "quadrupole_coupling_size_MHz": 0.606, "highest_NQR_line_MHz": 0.18}, "O7": {"Vzz_1e21_V_per_m2": -6.52, "asymmetry": 0.89, "isotope": "17O", "quadrupole_coupling_size_MHz": 4.03, "highest_NQR_line_MHz": 1.09}, "O8": {"Vzz_1e21_V_per_m2": -6.26, "asymmetry": 0.66, "isotope": "17O", "quadrupole_coupling_size_MHz": 3.88, "highest_NQR_line_MHz": 1.08}, "O9": {"Vzz_1e21_V_per_m2": -6.0, "asymmetry": 0.82, "isotope": "17O", "quadrupole_coupling_size_MHz": 3.72, "highest_NQR_line_MHz": 1.01}, "O10": {"Vzz_1e21_V_per_m2": 5.51, "asymmetry": 0.54, "isotope": "17O", "quadrupole_coupling_size_MHz": 3.41, "highest_NQR_line_MHz": 0.973}, "O11": {"Vzz_1e21_V_per_m2": -7.54, "asymmetry": 0.61, "isotope": "17O", "quadrupole_coupling_size_MHz": 4.66, "highest_NQR_line_MHz": 1.32}, "O12": {"Vzz_1e21_V_per_m2": -4.76, "asymmetry": 0.81, "isotope": "17O", "quadrupole_coupling_size_MHz": 2.94, "highest_NQR_line_MHz": 0.803}, "O13": {"Vzz_1e21_V_per_m2": 1.18, "asymmetry": 0.39, "isotope": "17O", "quadrupole_coupling_size_MHz": 0.727, "highest_NQR_line_MHz": 0.212}}}, "structure": {"cell": {"a": 10.101, "b": 3.518, "c": 15.563, "beta": 105.1}, "sites": [["Li", "2e", 0.1144, 0.25, 0.054], ["Li", "2e", 0.7419, 0.25, 0.749], ["Yb", "2e", 0.0198, 0.25, 0.3013], ["Yb", "2e", 0.1406, 0.25, 0.5622], ["Yb", "2e", 0.3121, 0.25, 0.7941], ["Yb", "2e", 0.5361, 0.25, 0.3722], ["Yb", "2e", 0.6441, 0.25, 0.9988], ["B", "2e", 0.4066, 0.25, 0.1834], ["B", "2e", 0.7133, 0.25, 0.5765], ["B", "2e", 0.9094, 0.25, 0.1098], ["O", "2e", 0.0403, 0.25, 0.1615], ["O", "2e", 0.1101, 0.25, 0.7038], ["O", "2e", 0.3313, 0.25, 0.0963], ["O", "2e", 0.3458, 0.25, 0.2525], ["O", "2e", 0.3505, 0.25, 0.6548], ["O", "2e", 0.4197, 0.25, 0.9378], ["O", "2e", 0.5491, 0.25, 0.2078], ["O", "2e", 0.5804, 0.25, 0.5843], ["O", "2e", 0.7359, 0.25, 0.4925], ["O", "2e", 0.7962, 0.25, 0.1478], ["O", "2e", 0.8221, 0.25, 0.6523], ["O", "2e", 0.8779, 0.25, 0.0182], ["O", "2e", 0.9856, 0.25, 0.4321]], "relaxed_in": "r²SCAN", "starting_structure": "a measured one from the Crystallography Open Database"}, "ground_state": {"method": "r²SCAN", "program": "dft", "energy_above_hull_meV_per_atom": 11, "magnetic_order": "ferrimagnetic", "kind_of_order_is_decided_in_this_method": false}, "notes_on_the_results": {"notes": ["In 10²¹ V/m², Vzz comes out as +15.8 (asymmetry 0.34) at Yb1, −11.9 (asymmetry 0.66) at Yb2, −13.2 (asymmetry 0.43) at Yb3, +17.4 (asymmetry 0.62) at Yb4 and +12.0 (asymmetry 0.08) at Yb5. That isn't given as a value, since the f shell may be partly filled, and this calculation can't be relied on for which of its orbitals are filled.", "Where the asymmetry is near 1, Vzz's sign and axis say little.", "The remaining notes are on the crystal's structure and ground state.", "The magnetic order is undecided, since the lowest states are too close to rank with confidence.", "The ground state's band edges weren't searched for again with spin–orbit coupling, so its gap with that may be too wide."]}, "run_times": {"this_property": ["r²SCAN single point with electric field gradients, with its SCF unconverged (46 atoms, 72 k-points, spin-polarised): 13 min on 16 vCPUs (AMD EPYC).", "r²SCAN single point with electric field gradients (46 atoms, 72 k-points, spin-polarised): 16 min on 32 vCPUs (AMD EPYC).", "r²SCAN single point, with its SCF unconverged (46 atoms, 72 k-points, spin-polarised): 17 min on 16 vCPUs (AMD EPYC).", "r²SCAN single point (46 atoms, 72 k-points, spin-polarised): 23 min on 32 vCPUs (AMD EPYC).", "Together these used 29 vCPU-hours."]}}